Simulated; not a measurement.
{"formula": "Na3Pb2NbS6", "space_group": "C2/m", "property": "spin–orbit splittings at the band edges", "method": {"name": "r²SCAN with spin–orbit coupling", "program": "dft", "known_error": "In our tests on 11 semiconductors with no atom heavier than tellurium, r²SCAN's split-off energies were typically 5% under the measured ones (in Carrier and Wei, arXiv:cond-mat/0403409), while its gaps are usually too narrow, and its spin splittings have had only one test against measurement (Sakano et al., arXiv:1205.3005)."}, "notes": ["The bands, and so the gap, were made self-consistent with spin–orbit coupling, with no atom moved.", "The crystal has an inversion, which with time reversal keeps every level twofold, so no band's spins are split.", "Coordinates of k are in the reciprocal axes of the conventional cell."], "caution": "The crystal's structure or ground state is in some doubt; see the notes after the results.", "structure": {"cell": {"a": 7.012, "b": 12.143, "c": 6.876, "beta": 110.35}, "sites": [["Na", "2a", 0, 0, 0], ["Na", "4g", 0, 0.3295, 0], ["Pb", "4h", 0, 0.1661, 0.5], ["Nb", "2d", 0, 0.5, 0.5], ["S", "4i", 0.2862, 0, 0.7221], ["S", "8j", 0.2218, 0.3542, 0.7277]], "relaxed_in": "r²SCAN", "starting_structure": "a calculated one from the Alexandria database"}, "values": {"r²SCAN_gap_without_the_coupling_eV": 0.79, "r²SCAN_gap_with_the_coupling_eV": 0.73, "valence_top_at": "zone-boundary point k = (0, 1, 0)", "conduction_bottom_at": "zone-boundary point k = (0, 1, 0.5)", "valence_spin_splitting_meV": 0, "valence_spin_splitting_coefficient_α_eV_Å": 0, "conduction_spin_splitting_meV": 0, "conduction_spin_splitting_coefficient_α_eV_Å": 0}, "ground_state": {"method": "r²SCAN", "program": "dft", "energy_above_hull_meV_per_atom": 18, "magnetic_order": "none"}, "notes_on_the_results": {"notes": ["Without the coupling, neither edge is a threefold level that lies clear of the other bands, so no split-off energy is given.", "The remaining notes are on the crystal's structure and ground state.", "Spin–orbit coupling narrows the gap in r²SCAN little, if at all. In our tests on such compounds of Pb, Bi or Po, that gap was typically 20 to 30% narrower than HSE06's, which may itself be too wide."]}, "run_times": {"this_property": ["r²SCAN+SOC single point with band energies (12 atoms, 4×4×4 k-mesh, with a search for the band edges over many further k-points): 18 s on 16 vCPUs (Intel Xeon)."]}}